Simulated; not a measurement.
{"formula": "C4H7Al3FN2O12P3", "space_group": "P-1", "property": "band gap under pressure", "method": {"name": "r²SCAN+rVV10, from cells of slightly less and more volume with the shape and atoms relaxed, at 0 K", "program": "dft", "known_error": "In our tests of r²SCAN on nine mostly stiff crystals without moments, the gap's dE/d ln V was on average 1.0 eV from the measured one and its dE/dP 7 meV per GPa, though a soft crystal's error per GPa can be many times that."}, "notes": ["The remaining notes are on the crystal's structure and ground state.", "The gap in r²SCAN+rVV10 is typically 20 to 30% too narrow, by our tests."], "caution": "Some of these results are doubtful; see the notes after them.", "values": {"gap_slope_with_pressure_meV_per_GPa": null, "gap_slope_with_log_volume_eV": null, "least_direct_gap_slope_with_log_volume_eV": null, "hydrostatic_bulk_modulus_GPa": null}, "structure": {"cell": {"a": 9.107, "b": 9.139, "c": 9.237, "alpha": 86.78, "beta": 76.8, "gamma": 89.73}, "sites": [["Al", "2i", 0.1093, 0.3816, 0.156], ["Al", "2i", 0.1293, 0.1525, 0.5763], ["Al", "2i", 0.3652, 0.5637, 0.5839], ["C", "2i", 0.2697, 0.8508, 0.0104], ["C", "2i", 0.2915, 0.9209, 0.1303], ["C", "2i", 0.4854, 0.7761, 0.0575], ["C", "2i", 0.4966, 0.9193, 0.2751], ["P", "2i", 0.1227, 0.8164, 0.5971], ["P", "2i", 0.1256, 0.382, 0.8229], ["P", "2i", 0.3323, 0.3503, 0.3523], ["O", "2i", 0.0121, 0.7454, 0.7329], ["O", "2i", 0.0357, 0.5579, 0.1573], ["O", "2i", 0.0483, 0.8265, 0.4631], ["O", "2i", 0.1424, 0.2502, 0.7271], ["O", "2i", 0.1543, 0.9724, 0.6364], ["O", "2i", 0.1482, 0.3223, 0.9754], ["O", "2i", 0.24, 0.502, 0.7611], ["O", "2i", 0.2651, 0.4633, 0.4626], ["O", "2i", 0.2691, 0.7352, 0.5596], ["O", "2i", 0.2709, 0.1961, 0.4172], ["O", "2i", 0.2827, 0.3789, 0.204], ["O", "2i", 0.4951, 0.6527, 0.6886], ["N", "2i", 0.3916, 0.7613, 0.9676], ["N", "2i", 0.427, 0.8728, 0.1572], ["H", "2i", 0.1795, 0.8571, 0.9526], ["H", "2i", 0.2239, 0.9992, 0.1988], ["H", "2i", 0.4165, 0.703, 0.872], ["H", "2i", 0.3864, 0.1151, 0.7501], ["H", "2i", 0.4374, 0.8677, 0.3814], ["H", "2i", 0.49, 1.0379, 0.279], ["H", "2i", 0.4081, 0.2785, 0.95], ["F", "2i", 0.4842, 0.3952, 0.5867]], "relaxed_in": "r²SCAN+rVV10", "starting_structure": "a measured one from the Crystallography Open Database"}, "ground_state": {"method": "r²SCAN+rVV10", "program": "dft", "energy_above_hull_meV_per_atom": 90, "band_gap_eV": 5.19, "magnetic_order": "none"}, "notes_on_the_results": {"notes": ["Under pressure the structure rearranges, with atoms moving by up to 0.13 Å, so the numbers that follow may be far off, and don't count as results. With 2% less and more volume (steps of 0.02 in ln V), and the shape and atoms relaxed, the pressure changes by +0.53 and −0.57 GPa, which is a bulk modulus of 27.4 GPa. Each 1% of volume changes a by 0.29%, b by 0.24% and c by 0.32%, and the angles too. The r²SCAN+rVV10 gap changes by −43 meV when squeezed and by +41 meV when stretched, so dE/d ln V is 2.11 eV and dE/dP is −77.1 meV per GPa. The least direct gap changes by −41 meV when squeezed and by +40 meV when stretched, so its dE/d ln V is 2.02 eV and its dE/dP is −73.7 meV per GPa."]}, "run_times": {"this_property": ["r²SCAN+rVV10 relaxation in a fixed cell, 9 runs (64 atoms, 60 k-points): from 37 s (1 step) to 3.1 min (10 steps) on 16 vCPUs, summing to 20 min.", "r²SCAN+rVV10 single point with band energies, 3 runs (64 atoms, 18 k-points, bands at 56 k-points): 40 to 45 s each on 16 vCPUs (AMD EPYC), summing to 2.1 min.", "Together these used 6.0 vCPU-hours."]}}